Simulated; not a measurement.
{"formula": "Zr3GeO8", "space_group": "I-42m", "property": "phonon-limited carrier mobility", "of": {"carriers": "holes"}, "method": {"name": "Iterated Boltzmann equation with all phonons and electron–phonon matrix elements in PBEsol at the structure given, dipoles and quadrupoles included, on bands that our own script fitted to HSE06's, with spin–orbit coupling in the bands but not in the permittivities", "program": "ABINIT 10.8.3, and our DFT code for HSE06's bands", "known_error": "It leaves out defects, dopants, polarons and two-phonon scattering, and our tests, in which ten mobilities came out 0.7 to 3.2 times those measured, had no carriers as slow as these."}, "notes": ["Values without an axis are means over directions.", "The acoustic phonons' share is that of the resistivity's mean over directions, on the coarser mesh of wavevectors.", "The remaining notes are on the crystal's structure and ground state.", "The gap in r²SCAN is typically 20 to 30% too narrow, by our tests."], "caution": "Some of these results are doubtful; see the notes after them.", "structure": {"cell": {"a": 5.015, "c": 10.493}, "sites": [["Zr", "2a", 0, 0, 0], ["Zr", "4d", 0, 0.5, 0.25], ["Ge", "2b", 0, 0, 0.5], ["O", "8i", 0.1961, 0.1961, 0.1598], ["O", "8i", 0.2132, 0.2132, 0.4113]], "relaxed_in": "r²SCAN", "starting_structure": "a measured one from the Crystallography Open Database"}, "values": {"drift_mobility_300K_cm2_per_V_s": 6.5, "drift_mobility_by_axis_300K_cm2_per_V_s": {"a": 6.5, "c": 6.7}, "weighted_mobility_300K_cm2_per_V_s": 41, "diffusion_coefficient_300K_cm2_per_s": 0.17, "momentum_relaxation_time_300K_fs": 9.4, "acoustic_branches_share_of_resistance_to_nearest_5_percent": 10, "conductivity_mass_300K_in_electron_masses": 2.5, "density_of_states_mass_of_all_valleys_300K_in_electron_masses": 3.4, "effective_density_of_states_300K_1e19_per_cm3": 16, "modelled_seebeck_coefficient_at_1e18_per_cm3_300K_microvolt_per_K": 610, "modelled_highest_power_factor_300K_microwatt_per_cm_K2": 5.4, "electronic_permittivity": 4.5, "static_permittivity": 23.9, "highest_phonon_energy_meV": 99}, "ground_state": {"method": "r²SCAN", "program": "our DFT code", "energy_above_hull_meV_per_atom": 2, "magnetic_order": "none"}, "notes_on_the_results": {"notes": ["The power factor isn't converged with the carriers' mesh of wavevectors.", "Of the holes, 94% lie in one valley at the zone-boundary point k = (0, 0, 1) in the cell's reciprocal vectors and 6% in four valleys near k = (0.33, 0, 0) in the cell's reciprocal vectors (104 meV further from the gap). The valleys' places and number are PBEsol's. HSE06 can misplace one valley against another by 0.1 eV, which could change the mobility severalfold. The band nearest the gap holds 69% of the holes, and the next bands hold the rest.", "The permittivities are PBEsol's, with its gap widened by 1.69 eV, as much as HSE06 widens it between PBEsol's edges. With so large a part from the lattice, this calculation tends to overstate the static permittivity, sometimes twofold or more. 1/ε∞ − 1/ε₀, together with the polar phonons' energy, sets how strongly those of long wavelength scatter. The polar phonons that scatter most may lie below the highest. At shorter wavelengths the scattering keeps more of PBEsol's own screening.", "The Seebeck coefficient and the power factor are from a model with these carriers alone, in which the conductivity is a power of the energy, fitted to the Boltzmann equation's solution. The power factor is the highest within the doping that the model covers, at about 2 × 10²⁰ per cm³. The model leaves out scattering by dopants, screening by their carriers, and phonon drag. It also takes all the valleys as one band. Where some lie a little further from the gap, as here, that can leave the power factor too low, by as much as half. In our tests on 19 samples of seven crystals, within the doping that it covers, the model gave 0.3 to 1.4 times the measured Seebeck coefficients, and typically 0.8 times. It gave 1.2 to 6 times four measured power factors. Whether a crystal with so wide a gap can be doped that far isn't calculated. With a third as many wavevectors the power factor is 29% higher, so it isn't converged and is probably too high.", "With PBEsol's own bands (conductivity mass 2.6 mₑ) and electronic permittivity (5.2), the mobility would be about the same. With a third as many wavevectors for the carriers, the mobility is 8% higher, so a finer mesh would probably lower it further.", "The carriers' mesh leaves some of these values rough, and a second run, on a finer one, gave no result that could be used.", "The holes are so heavy that they may be trapped as polarons and hop. Their mobility would then be far lower than the one calculated."]}, "run_times": {"this_property": ["ABINIT, PBEsol search for band valleys with its ground state (12 atoms, bands with spin–orbit coupling): 50 min on 32 vCPUs (Intel Xeon).", "ABINIT, PBEsol DFPT electron–phonon coupling with its ground state and iterative Boltzmann mobilities (12 atoms, 3×3×3 q-mesh, k-meshes up to 14×14×14 near the band edge, bands with spin–orbit coupling): 13 h on 60 vCPUs (Intel Xeon).", "ABINIT, PBEsol DFPT electron–phonon coupling with its ground state and iterative Boltzmann mobilities, unfinished (12 atoms, 3×3×3 q-mesh, bands with spin–orbit coupling): 20 h on 60 vCPUs (AMD EPYC)."]}}